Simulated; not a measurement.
{"material": "Fe(110) on TiSi₂(010) (C54 structure)", "family": "metal films on ceramics with which they would react", "design": {"metal": "Fe(110)", "substrate": "TiSi2(010)"}, "interface": "Fe(110) on TiSi₂(010) (C54 structure)", "metal_structure": "bcc", "model": "A clean film on a clean face, at 0 K. It is strained to a common cell with at least six of its atoms to a layer, and never to a smaller one or a multiple of that, even where the two lattices match, so it usually meets the face at many different sites. The work of adhesion is the work to part them, or twice the metal's surface energy if that is less. The contact angle follows from it by the Young–Dupré equation.", "method": "r²SCAN+rVV10 with PAW at 450 eV, in the DFT code. The learned potential PET-MAD searched for the face's reconstruction and the film's placing, and DFT relaxed the lowest that it found, with the ceramic's lower half held and the film's outer layers rigid. There is no dipole correction. Each material's crystal and surface energy, and an insulator's band edges, were calculated once beforehand, and aren't among this design's timed runs.", "check_against_measurements": {"summary": "This method failed its check. On 45 pairs that would react, changes in the work of adhesion were 1.3 J/m² from those of liquid drops, mostly read at second hand, where 0.45 was allowed and predicting none gives 0.94. Under half of the large changes had the right sign. The drops' works were divided by 0.78, for temperature. A real drop lies on the products of its reaction, while this film lies on the unreacted crystal. The angle was not scored, and the height and any barrier are unchecked.", "properties": {}}, "warnings": ["PET-MAD has no spin and distorts iron films, so this placing is little better than random. A defect left in the film can lower the work by about 0.25 J/m².", "The pair was screened for reactions by a potential with no spin, which can miss this metal's."], "caution": "Some of these results are doubtful; see the notes after them.", "work_of_adhesion_J_per_m2": 3.61, "work_to_part_J_per_m2": 3.61, "work_to_part_before_sides_relax_J_per_m2": 4.16, "work_to_part_by_PET_MAD_J_per_m2": 4.73, "given_back_as_sides_relax_J_per_m2": {"film": 0.36, "ceramic": 0.2}, "contact_angle_degrees": 74, "metal_surface_energy_J_per_m2": 2.84, "ceramic_surface_energy_mean_of_both_faces_J_per_m2": 2.17, "first_layer_above_highest_ceramic_atom_angstrom": 1.66, "first_layer_to_nearest_ceramic_atom": {"Fe–Si": {"least_angstrom": 2.2, "mean_angstrom": 2.43, "film_atoms": 14, "film_atoms_near_the_least": 11, "near_means_within_angstrom": 0.35}, "Fe–Ti": {"least_angstrom": 2.45, "mean_angstrom": 2.82, "film_atoms": 14, "film_atoms_near_the_least": 6, "near_means_within_angstrom": 0.35}}, "in_the_top_angstrom_of_a_cell_of_the_bare_face": "1 Si and 1 Ti", "area_angstrom2": 81.2, "film_principal_strains": [0.0241, -0.0167], "angle_as_laid_between_film_shortest_in_plane_bond_and_face_shortest_repeat_degrees": 47.0, "k_mesh": [5, 2, 1], "crystals": ["TiSi₂ is indexed in Fddd, with a = 4.771 Å, b = 8.210 Å, c = 8.514 Å, as DFT relaxed it. It started from the Crystallography Open Database's entry 1532210, which PET-MAD relaxed first."], "structure_relaxed_by_PET_MAD": {"cell_angstrom": [[2.385, 4.257, 0.0], [-14.312, 8.514, 0.0], [0.0, 0.0, 25.231]], "elements": ["Si", "Si", "Si", "Si", "Ti", "Ti", "Ti", "Ti", "Si", "Si", "Si", "Si", "Si", "Si", "Si", "Si", "Ti", "Ti", "Ti", "Ti", "Si", "Si", "Si", "Si", "Si", "Si", "Si", "Si", "Ti", "Ti", "Ti", "Ti", "Si", "Si", "Si", "Si", "Si", "Si", "Si", "Si", "Ti", "Ti", "Ti", "Ti", "Si", "Si", "Si", "Si", "Fe", "Fe", "Fe", "Fe", "Fe", "Fe", "Fe", "Fe", "Fe", "Fe", "Fe", "Fe", "Fe", "Fe", "Fe", "Fe", "Fe", "Fe", "Fe", "Fe", "Fe", "Fe", "Fe", "Fe", "Fe", "Fe", "Fe", "Fe", "Fe", "Fe", "Fe", "Fe", "Fe", "Fe", "Fe", "Fe", "Fe", "Fe", "Fe", "Fe", "Fe", "Fe", "Fe", "Fe", "Fe", "Fe", "Fe", "Fe", "Fe", "Fe", "Fe", "Fe", "Fe", "Fe", "Fe", "Fe"], "positions_angstrom": [[-4.568, 4.036, 5.5], [-6.954, 8.292, 5.5], [-11.724, 8.292, 5.5], [0.202, 4.036, 5.5], [-8.386, 6.332, 6.058], [-10.771, 10.589, 6.058], [-1.23, 2.076, 6.058], [-3.615, 6.332, 6.058], [-7.096, 4.261, 6.697], [-9.482, 8.518, 6.697], [-14.252, 8.518, 6.697], [-2.326, 4.261, 6.697], [-6.004, 6.425, 7.199], [-10.774, 6.425, 7.199], [1.152, 2.168, 7.199], [-3.618, 2.168, 7.199], [-4.798, 4.279, 8.166], [-7.184, 8.536, 8.166], [-11.954, 8.536, 8.166], [-0.028, 4.279, 8.166], [-8.349, 6.386, 8.786], [-10.734, 10.642, 8.786], [-1.193, 2.128, 8.786], [-3.578, 6.386, 8.786], [-4.787, 8.535, 9.329], [-9.55, 8.521, 9.373], [2.371, 4.26, 9.32], [-2.419, 4.243, 9.321], [-5.984, 6.427, 10.06], [-10.728, 6.4, 10.198], [1.185, 2.136, 10.07], [-3.613, 2.101, 10.076], [-4.811, 4.267, 10.816], [-7.163, 8.536, 10.988], [-11.881, 8.546, 11.031], [-0.054, 4.214, 10.959], [-8.401, 6.432, 11.715], [-10.68, 10.674, 11.337], [-1.208, 2.093, 11.463], [-3.587, 6.332, 11.778], [-4.673, 8.639, 12.102], [-9.544, 8.584, 12.365], [-11.892, 12.84, 12.11], [-2.606, 3.989, 12.13], [-6.024, 6.641, 12.614], [-8.703, 10.906, 12.904], [-12.777, 10.553, 12.534], [-1.136, 5.927, 12.623], [0.663, 6.218, 13.918], [1.799, 8.305, 13.908], [-1.595, 7.393, 14.298], [-0.433, 9.523, 14.176], [-2.943, 9.258, 14.01], [-4.166, 7.171, 13.971], [-3.993, 12.559, 14.191], [-5.249, 10.406, 14.135], [-7.478, 11.618, 14.664], [-6.282, 13.706, 14.665], [-9.742, 12.794, 13.914], [-10.85, 10.593, 13.851], [-11.32, 14.674, 14.435], [-12.461, 12.519, 14.35], [1.43, 5.597, 16.024], [0.26, 3.5, 16.023], [0.23, 7.78, 15.677], [-0.983, 5.609, 15.695], [-1.851, 8.961, 16.008], [-3.078, 6.817, 15.987], [-3.333, 10.876, 15.711], [-4.536, 8.748, 15.698], [-5.506, 11.936, 15.829], [-6.725, 9.832, 15.842], [-8.303, 13.374, 15.82], [-9.502, 11.231, 15.826], [-9.612, 15.227, 15.97], [-10.818, 13.091, 15.975], [0.184, 5.726, 17.713], [1.377, 7.854, 17.713], [-1.52, 7.55, 17.713], [-0.327, 9.679, 17.713], [-3.224, 9.375, 17.713], [-4.416, 7.246, 17.713], [-4.927, 11.199, 17.713], [-6.12, 9.071, 17.713], [-7.824, 10.895, 17.713], [-6.631, 13.024, 17.713], [-9.528, 12.72, 17.713], [-10.72, 10.591, 17.713], [-11.231, 14.544, 17.713], [-12.424, 12.416, 17.713], [1.632, 5.878, 19.731], [0.44, 3.75, 19.731], [-0.071, 7.702, 19.731], [-1.264, 5.574, 19.731], [-1.775, 9.527, 19.731], [-2.968, 7.398, 19.731], [-3.479, 11.351, 19.731], [-4.672, 9.223, 19.731], [-6.376, 11.047, 19.731], [-7.568, 8.919, 19.731], [-8.079, 12.872, 19.731], [-9.272, 10.743, 19.731], [-9.783, 14.696, 19.731], [-10.976, 12.568, 19.731]]}, "structure_relaxed_by_DFT": {"cell_angstrom": [[2.385, 4.257, 0.0], [-14.312, 8.514, 0.0], [0.0, 0.0, 25.231]], "elements": ["Si", "Si", "Si", "Si", "Ti", "Ti", "Ti", "Ti", "Si", "Si", "Si", "Si", "Si", "Si", "Si", "Si", "Ti", "Ti", "Ti", "Ti", "Si", "Si", "Si", "Si", "Si", "Si", "Si", "Si", "Ti", "Ti", "Ti", "Ti", "Si", "Si", "Si", "Si", "Si", "Si", "Si", "Si", "Ti", "Ti", "Ti", "Ti", "Si", "Si", "Si", "Si", "Fe", "Fe", "Fe", "Fe", "Fe", "Fe", "Fe", "Fe", "Fe", "Fe", "Fe", "Fe", "Fe", "Fe", "Fe", "Fe", "Fe", "Fe", "Fe", "Fe", "Fe", "Fe", "Fe", "Fe", "Fe", "Fe", "Fe", "Fe", "Fe", "Fe", "Fe", "Fe", "Fe", "Fe", "Fe", "Fe", "Fe", "Fe", "Fe", "Fe", "Fe", "Fe", "Fe", "Fe", "Fe", "Fe", "Fe", "Fe", "Fe", "Fe", "Fe", "Fe", "Fe", "Fe", "Fe", "Fe"], "positions_angstrom": [[-4.568, 4.036, 5.5], [-6.954, 8.292, 5.5], [-11.724, 8.292, 5.5], [0.202, 4.036, 5.5], [-8.386, 6.332, 6.058], [-10.771, 10.589, 6.058], [-1.23, 2.076, 6.058], [-3.615, 6.332, 6.058], [-7.096, 4.261, 6.697], [-9.482, 8.518, 6.697], [-14.252, 8.518, 6.697], [-2.326, 4.261, 6.697], [-6.004, 6.425, 7.199], [-10.774, 6.425, 7.199], [1.152, 2.168, 7.199], [-3.618, 2.168, 7.199], [-4.798, 4.279, 8.166], [-7.184, 8.536, 8.166], [-11.954, 8.536, 8.166], [-0.028, 4.279, 8.166], [-8.349, 6.386, 8.786], [-10.734, 10.642, 8.786], [-1.193, 2.128, 8.786], [-3.578, 6.386, 8.786], [-4.779, 8.531, 9.362], [-9.551, 8.502, 9.328], [2.365, 4.267, 9.338], [-2.406, 4.248, 9.359], [-5.974, 6.412, 10.049], [-10.746, 6.378, 10.079], [1.168, 2.141, 10.099], [-3.588, 2.111, 10.066], [-4.779, 4.27, 10.81], [-7.181, 8.516, 10.926], [-11.943, 8.514, 10.904], [-0.021, 4.248, 10.931], [-8.478, 6.395, 11.693], [-10.749, 10.647, 11.234], [-1.132, 2.102, 11.641], [-3.588, 6.392, 11.89], [-4.633, 8.707, 12.109], [-9.619, 8.522, 12.13], [-11.876, 12.768, 12.139], [-2.554, 4.078, 12.11], [-6.07, 6.764, 12.602], [-8.816, 10.854, 12.641], [-12.656, 10.427, 12.664], [-1.101, 6.009, 12.617], [0.453, 5.923, 14.289], [1.553, 8.104, 14.211], [-1.464, 7.645, 14.366], [-0.318, 9.793, 14.306], [-3.088, 9.449, 14.348], [-4.286, 7.336, 14.284], [-4.101, 12.81, 14.218], [-5.292, 10.657, 14.237], [-7.586, 11.234, 14.455], [-6.465, 13.377, 14.416], [-9.546, 12.75, 14.19], [-10.742, 10.629, 14.168], [-11.391, 14.43, 14.535], [-12.513, 12.278, 14.455], [1.63, 5.859, 16.433], [0.429, 3.739, 16.393], [0.02, 7.77, 16.352], [-1.183, 5.638, 16.342], [-1.709, 9.566, 16.364], [-2.902, 7.445, 16.36], [-3.409, 11.425, 16.327], [-4.605, 9.29, 16.325], [-5.813, 11.955, 16.288], [-7.002, 9.817, 16.305], [-8.137, 12.77, 16.36], [-9.326, 10.638, 16.36], [-9.735, 14.682, 16.373], [-10.927, 12.552, 16.364], [0.23, 5.714, 18.385], [1.423, 7.843, 18.385], [-1.474, 7.539, 18.385], [-0.281, 9.667, 18.385], [-3.178, 9.363, 18.385], [-4.37, 7.235, 18.385], [-4.881, 11.188, 18.385], [-6.074, 9.059, 18.385], [-7.778, 10.884, 18.385], [-6.585, 13.012, 18.385], [-9.482, 12.708, 18.385], [-10.674, 10.579, 18.385], [-11.186, 14.532, 18.385], [-12.378, 12.404, 18.385], [1.678, 5.866, 20.404], [0.486, 3.738, 20.404], [-0.026, 7.691, 20.404], [-1.218, 5.562, 20.404], [-1.729, 9.515, 20.404], [-2.922, 7.387, 20.404], [-3.433, 11.34, 20.404], [-4.626, 9.211, 20.404], [-6.33, 11.036, 20.404], [-7.522, 8.907, 20.404], [-8.033, 12.86, 20.404], [-9.226, 10.731, 20.404], [-9.737, 14.684, 20.404], [-10.93, 12.556, 20.404]]}, "notes_on_the_results": {"warnings": ["The first layer's atoms have moved sideways against one another by 0.6 Å in rms, so that layer has turned or rearranged under the rest of the film, and the results are for that structure. In PET-MAD this placing takes 4.73 J/m² to part, against a median of 4.68 for all 16.", "Relaxed from where they part, the two sides would give 3.80 J/m². The work to part is less, since a side lies lower when it's relaxed as it was first made.", "By PET-MAD's energies of known phases, these two would react, by 0.50 eV an atom. This is their contact before any new phase has grown."]}, "run_times": ["search of a film's placings with PET-MAD (104 atoms): 95 s on 16 vCPUs (AMD EPYC).", "r²SCAN+rVV10 relaxation of a slab (104 atoms): 1,256 s on 60 vCPUs (Intel Xeon).", "r²SCAN+rVV10 relaxation of a slab, 5 runs (48 to 56 atoms): 56 to 1,326 s each on 16 vCPUs (AMD EPYC, Intel Xeon)."]}